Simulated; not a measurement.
{"formula": "CsICl2", "space_group": "R-3m", "property": "band gap", "method": {"name": "HSE06, without phonons or spin–orbit coupling, but for the values that name the coupling", "program": "dft", "known_error": "In our tests on 150 semiconductors to which it gave 1 to 4 eV, HSE06 missed the measured gap by 0.3 eV on average, and was up to about 1 eV too narrow in ionic ones."}, "notes": ["HSE06's band edges were sought on its k-mesh, at points where the ground state's bands lie at or near their edges, and where its own levels pointed to a narrower gap. So a place that symmetry doesn't fix is usually taken from those bands, and is only rough.", "The change that spin–orbit coupling makes to the gap is from HSE06 made self-consistent with it.", "In our tests on 16 gaps under 4 eV, HSE06 with the coupling was 0.2 eV narrower than measured on average, and it can be 1 eV narrower in an ionic crystal.", "Coordinates of k are in the reciprocal axes of the conventional cell."], "structure": {"cell": {"a": 6.219, "c": 12.279}, "sites": [["Cs", "3a", 0, 0, 0], ["I", "3b", 0, 0, 0.5], ["Cl", "6c", 0, 0, 0.2919]], "relaxed_in": "r²SCAN+rVV10", "starting_structure": "a measured one from the Crystallography Open Database"}, "values": {"band_gap_eV": 3.27, "gap_type": "indirect", "valence_top_at": "zone-boundary point k = (0, 0.5, 1)", "conduction_bottom_at": "near k = (0, 0, 0.63)", "least_direct_gap_eV": 3.59, "least_direct_gap_at": "near k = (0, 0.6, 0.69)", "band_gap_with_spin_orbit_eV": 3.17, "least_direct_gap_with_spin_orbit_eV": 3.4}, "ground_state": {"method": "r²SCAN+rVV10", "program": "dft", "energy_above_hull_meV_per_atom": 0, "band_gap_eV": 2.46, "band_gap_with_spin_orbit_eV": 2.37, "magnetic_order": "none"}, "run_times": {"this_property": ["HSE06 single point with band energies, 2 runs (4 atoms, bands at 4 k-points): 7 s (3×3×3 k-mesh) and 12 s (80 k-points) on 16 vCPUs (AMD EPYC).", "HSE06+SOC single point with band energies (4 atoms, 3×3×3 k-mesh, bands at 4 k-points): 33 s on 16 vCPUs (AMD EPYC).", "Together these used 14 vCPU-minutes."]}}